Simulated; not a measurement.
{"formula": "Ni5Pt3", "space_group": "P4/mmm", "property": "phonon-limited electrical resistivity", "method": {"name": "Harmonic phonons and their coupling to each spin's electrons by linear response in PBEsol, without spin–orbit coupling, and then the Boltzmann equation with the spins held in the ground state's order, whose result our own script scales to the converged plasma energies", "program": "dft", "known_error": "It leaves out magnons and disorder of the spins, and in our tests it gave 0.24 to 0.79 times the measured resistivities of seven magnets that are ordered at 300 K, and Fe's current a polarisation of 21%, against 77% measured in a film (arXiv:2412.20531)."}, "notes": ["Ni and Pt are ordered here on sites with like surroundings, over which a real sample may mix them at random. The resistivity is the ordered model's. Scattering by disorder is left out, and can far outweigh the phonons', so the disordered alloy's may be many times higher.", "The mesh of phonons stands for a supercell 13 Å wide.", "The resistivity that is given without an axis is the inverse of the conductivity's mean over directions, any mean free path is a mean too, and each plasma energy a root mean square.", "The current is shared between the spins by Ziman's formula, as if only phonons scattered, and no collision flipped a spin.", "Magnons and disorder of the spins are left out. They add to the resistivity and mix the two spins' currents, the more so the nearer the ordering temperature is, which isn't calculated here. Spin–orbit coupling, which mixes the spins, is left out too, and may matter with Pt.", "A magnet's phonons are interpolated plainly, with no correction from the mesh for the Fermi surface, which can put λ a fifth or more off.", "These numbers are for spins that are held in order, which can itself make directions differ. If the real crystal orders only below 300 K, or not at all, then at 300 K its current isn't polarised, and any disordered moments may scatter more than the phonons do.", "It's in PBEsol since we don't run r²SCAN's linear response on magnets.", "The remaining notes are on the crystal's structure and ground state.", "r²SCAN can give a metal moments that are too large, or that the real one lacks, and can choose the wrong order."], "caution": "Some of these results are doubtful; see the notes after them.", "values": {"resistivity_300K_microohm_cm": 4.3, "resistivity_by_axis_300K_microohm_cm": {"a": 3.9, "c": 5.3}, "current_weighted_mean_free_path_300K_nm": 29, "currents_spin_polarisation_towards_the_majority_percent": 73, "largest_size_of_that_polarisation_along_any_direction_percent": 74, "carriers_by_spin": {"majority": {"plasma_energy_eV": 4.9, "states_at_fermi_level_per_eV_per_atom": 0.22, "electron_phonon_coupling_lambda": 0.12, "transport_electron_phonon_coupling": 0.11}, "minority": {"plasma_energy_eV": 4.3, "states_at_fermi_level_per_eV_per_atom": 1.51, "electron_phonon_coupling_lambda": 0.48, "transport_electron_phonon_coupling": 0.56}}}, "structure": {"cell": {"a": 2.68, "c": 13.931}, "sites": [["Ni", "1a", 0, 0, 0], ["Ni", "2g", 0, 0, 0.2601], ["Ni", "2h", 0.5, 0.5, 0.37], ["Pt", "1b", 0, 0, 0.5], ["Pt", "2h", 0.5, 0.5, 0.1299]], "relaxed_in": "r²SCAN", "starting_structure": "a calculated one from the Alexandria database"}, "ground_state": {"method": "r²SCAN", "program": "dft", "energy_above_hull_meV_per_atom": 37, "magnetic_order": "ferromagnetic"}, "notes_on_the_results": {"notes": ["The values aren't for the structure given, but for the one to which it relaxes again in PBEsol, where its volume is 1.7% smaller. The moments within its atoms' spheres are 18% below the ground state's, and its net moment is 4.22 μB per formula unit, against the ground state's 4.97.", "Any mean free path isn't scaled to the converged plasma energies, and its convergence wasn't checked. With an eighth of the points on the mesh for the Fermi surface, the resistivity differs by up to 6%. For any spin that carries much of the current, the full mesh's density of states is within 3% of the converged one. The phonons' own mesh wasn't refined. The phonons were calculated directly at none of the wavevectors that would double the primitive cell, so an instability there could be missed.", "The remaining notes are on the crystal's structure and ground state.", "Another structure of this formula, one from Alexandria in space group Cmmm, lies 23 meV per atom below the crystal."]}, "run_times": {"this_property": ["PBEsol single point, 2 runs (8 atoms, spin-polarised): 16 s (98 k-points) and 30 s (900 k-points) on 4 vCPUs.", "PBEsol relaxation (8 atoms, 392 k-points, spin-polarised, 6 steps): 34 s on 4 vCPUs (AMD EPYC).", "PBEsol DFPT electron–phonon coupling with its ground state and Boltzmann resistivity (8 atoms, 675 k-points, 25-point q-mesh, 5,400-point fine k- and q-mesh, spin-polarised): 71 min on 60 vCPUs (Intel Xeon).", "Together these used 71 vCPU-hours."]}}